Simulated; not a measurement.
{"formula": "Ag3PuI2F6", "space_group": "C2/m", "property": "magnetic ground state among collinear orders", "method": {"name": "r²SCAN+U (U = 1 eV on Pu)", "program": "dft", "known_error": "Our tests don't give its error for the magnetic order of a compound of Np or Pu, and it can choose the wrong order, or give one to a crystal that really has none."}, "notes": ["The moments are spins alone, and a site's is that within a sphere whose radius is about 0.4 of its atom's shortest bond.", "A label such as Ag1 counts that element's sites, in the structure's order.", "The values with spin–orbit coupling rest on a further run, with no atom moved and the spins started along c. All the others leave it out. A small change in an actinide's spin doesn't show that the coupling matters little.", "The moments on plutonium are the spins alone, without the orbital moment, which opposes the spin and is usually as large or larger. The real moments on plutonium, and their order, may be quite different, or they may vanish.", "The ground state's two gaps alone don't show whether spin–orbit coupling has inverted the bands."], "caution": "Some of these results are doubtful; see the notes after them.", "structure": {"cell": {"a": 14.567, "b": 7.293, "c": 4.961, "beta": 91.9}, "sites": [["Ag", "2a", 0, 0, 0], ["Ag", "4f", 0.25, 0.25, 0.5], ["Pu", "2d", 0, 0.5, 0.5], ["I", "4i", 0.1864, 0, 0.1368], ["F", "4i", 0.3759, 0, 0.6941], ["F", "8j", 0.0527, 0.2935, 0.7483]], "relaxed_in": "r²SCAN+U (U = 1 eV on Pu)", "starting_structure": "a calculated one from the Alexandria database"}, "values": {"magnetic_order": "ferromagnetic", "kind_of_order_is_decided_in_this_method": false, "net_moment_μB_per_formula_unit": 3.0, "magnetisation_T": 0.13, "site_moments_μB": {"Ag1": -0.03, "Pu": 2.79}, "with_spin_orbit": {"sizes_of_spin_moments_μB": {"Pu": 2.61}, "net_spin_moment_μB_per_formula_unit": 2.85}, "without_it_on_the_same_k_points": {"sizes_of_spin_moments_μB": {"Pu": 2.79}, "net_spin_moment_μB_per_formula_unit": 3.0}, "list_of_orders": [{"order": "spins opposed in none of the Pu–Pu pairs at 4.96 Å, all at 7.29 Å and half at 8.15 Å", "energy_meV_per_magnetic_atom": -0.2}, {"order": "spins opposed in all of the Pu–Pu pairs at 4.96 Å, none at 7.29 Å and none at 8.15 Å", "energy_meV_per_magnetic_atom": -0.1}, {"order": "parallel spins", "energy_meV_per_magnetic_atom": 0}, {"order": "spins opposed in none of the Pu–Pu pairs at 4.96 Å, none at 7.29 Å and all at 8.15 Å", "energy_meV_per_magnetic_atom": 0.0}]}, "ground_state": {"method": "r²SCAN+U", "program": "dft", "energy_above_hull_meV_per_atom": 114}, "notes_on_the_results": {"notes": ["By their coarse meshes of k-points, the list's energies can be several meV off.", "The lowest orders that were compared lie within 1 meV per magnetic atom of each other, so in this method the crystal would order only below about 10 K, if at all, unless other pairs of spins couple more strongly.", "The magnetic order is undecided, since the lowest states are too close to rank with confidence. One of them has opposed spins and no net moment, and the values are for another.", "No state is clearly lower than this one, of those found from 11 collinear starts. The list's distances and energies, per Pu, are from rougher runs with fewer k-points, on the structure relaxed from parallel spins. With the full k-points, and relaxed only where that promised a gain, the best other state lies 0.2 meV per Pu lower. That is so slight that parallel spins are shown by convention. The list leaves out further states, from 0.0 up.", "The electrons with a U may settle in several states, and this is the lowest that a search found in this cell. A run that starts from free atoms' orbitals, with high parallel spins, ends instead in another metallic state. Before DFT's relaxation, which may have begun from a structure that a learned potential had relaxed, that lies 15 meV per atom above the lowest state that a search of the orbitals finds."]}}